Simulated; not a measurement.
{"formula": "PuTa4O11", "space_group": "P6_322", "property": "magnetic ground state among collinear orders", "method": {"name": "r²SCAN+U (U = 1 eV on Pu)", "program": "dft", "known_error": "Our tests don't give its error for the magnetic order of a compound of Np or Pu, and it can choose the wrong order, or give one to a crystal that really has none."}, "notes": ["The moments are spins alone, and a site's is that within a sphere whose radius is about 0.4 of its atom's shortest bond.", "A label such as Ta1 counts that element's sites, in the structure's order.", "The values with spin–orbit coupling rest on a further run, with no atom moved and the spins started along c. All the others leave it out. A small change in an actinide's spin doesn't show that the coupling matters little.", "The polarisation is averaged over about 0.1 eV.", "The moments on plutonium are the spins alone, without the orbital moment, which opposes the spin and is usually as large or larger. The real moments on plutonium, and their order, may be quite different, or they may vanish. With five 5f electrons plutonium's real moment is about 1 μB at most, and with six it is zero, so a larger spin here doesn't mean a larger real moment."], "caution": "Some of these results are doubtful; see the notes after them.", "structure": {"cell": {"a": 6.251, "c": 12.36}, "sites": [["Pu", "2c", "1/3", "2/3", 0.25], ["Ta", "2d", "1/3", "2/3", 0.75], ["Ta", "6g", 0.6443, 0, 0], ["O", "4f", "1/3", "2/3", 0.0356], ["O", "6g", 0.2449, 0, 0], ["O", "12i", 0.0543, 0.4318, 0.6564]], "relaxed_in": "r²SCAN+U (U = 1 eV on Pu)", "starting_structure": "a guess, made by putting other elements into another crystal's structure, and relaxing or resizing it with learned potentials"}, "values": {"magnetic_order": "ferromagnetic", "kind_of_order_is_decided_in_this_method": true, "net_moment_μB_per_formula_unit": 6.0, "magnetisation_T": 0.33, "site_moments_μB": {"Pu": 4.68, "Ta1": 0.11, "Ta2": 0.08}, "spin_polarisation_at_fermi_level_percent": 86, "whole_band_gap_of_the_insulating_spin_eV": 4.32, "with_spin_orbit": {"sizes_of_spin_moments_μB": {"Pu": 4.48}, "net_spin_moment_μB_per_formula_unit": 5.75}, "without_it_on_the_same_k_points": {"sizes_of_spin_moments_μB": {"Pu": 4.68}, "net_spin_moment_μB_per_formula_unit": 6.0}, "list_of_orders": [{"order": "parallel spins", "energy_meV_per_magnetic_atom": 0}, {"order": "spins opposed in none of the Pu–Pu pairs at 6.24 Å and half at 7.16 Å", "energy_meV_per_magnetic_atom": 10.4}, {"order": "spins opposed in all of the Pu–Pu pairs at 6.24 Å and 1/3 at 7.16 Å", "energy_meV_per_magnetic_atom": 14.0}, {"order": "spins opposed in none of the Pu–Pu pairs at 6.24 Å and all at 7.16 Å", "energy_meV_per_magnetic_atom": 16.8}]}, "ground_state": {"method": "r²SCAN+U", "program": "dft", "energy_above_hull_meV_per_atom": 9}, "notes_on_the_results": {"notes": ["By their coarse meshes of k-points, the list's energies can be several meV off.", "This is the lowest state found from 13 collinear starts. The list's distances and energies, per Pu, are from rougher runs with fewer k-points, on the structure relaxed from parallel spins. With the two compared states relaxed and with the full k-points, the best other state lies 9.7 meV per Pu higher. The list leaves out further states, from +18.2 up.", "An order of the f orbitals strains the crystal by up to 0.5% and shifts atoms by up to 0.04 Å, which is averaged out in the structure that is given.", "The electrons with a U may settle in several states, and this is the lowest that a search found in this cell. The orbitals with a U have less symmetry than the starting structure, and the atoms were free to follow. A run that starts from free atoms' orbitals, with high parallel spins, ends instead in another metallic state. That lies 9 meV per atom above the lowest state that a search of the orbitals finds, with both on a starting guess that a learned potential had relaxed and DFT hadn't.", "The ground state's Fermi level lies about 0.2 eV above a gap of about 1.1 eV, with 2 electrons between them for every 32 atoms. It is a half-metal, with its gap in the minority spin. The polarisation's average reaches an edge of that gap, so the polarisation isn't a half-metal's 100% in the other spin, and the crystal may only be near one.", "The crystal comes out as a metal with its U, which suits insulators: a U favours moments, and an order of charges or orbitals that would open a gap can be missed."]}}